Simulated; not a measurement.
{"formula": "C20H14MnO10", "space_group": "P-1", "property": "refractive index and optical absorption", "method": {"name": "r²SCAN+rVV10 by independent particles, moved to HSE06's gap, without excitons, local fields, phonons or spin–orbit coupling", "program": "dft", "known_error": "We have no test on magnets, and in our tests on 54 other crystals with direct gaps over 1.2 eV, it missed the refractive index measured below the gap by 3% on average."}, "notes": ["The onsets share the error of HSE06's gap. In our tests on eight chalcogenides of divalent manganese, HSE06 missed the measured gap by 0.3 eV on average, and was about 1 eV too narrow in the one oxide.", "Coordinates of k are in the reciprocal axes of the conventional cell.", "The remaining notes are on the crystal's structure and ground state.", "Without a U, the gap in r²SCAN+rVV10 of a compound with moments on an open d shell can be several times too narrow.", "r²SCAN+rVV10 can choose the wrong magnetic order, or give one to a crystal that really has none."], "caution": "Some of these results are doubtful; see the notes after them.", "values": {"refractive_index_at_long_wavelengths": 1.81, "electronic_permittivity": 3.31, "refractive_index_at_589_nm": 1.87, "refractive_index_at_589_nm_by_polarisation": {"at 6° from b": 1.55, "at 35° from a": 1.87, "at 30° from c": 2.2}, "birefringence_at_long_wavelengths": 0.553, "birefringence_at_589_nm": 0.658, "abbe_number": null, "onset_of_direct_absorption_at_1_per_μm_eV": 2.41, "onset_above_band_gap_eV": 0.03, "onset_of_direct_absorption_at_10_per_μm_eV": 4.46, "direct_absorption_at_589_nm_per_μm": 0, "efficiency_of_an_ideal_solar_cell_0.5_μm_thick_by_direct_absorption_percent": 7.8}, "structure": {"cell": {"a": 6.58, "b": 6.721, "c": 10.326, "alpha": 94.7, "beta": 90.73, "gamma": 112.52}, "sites": [["Mn", "1a", 0, 0, 0], ["H", "2i", 0.1253, 0.6791, 0.9226], ["H", "2i", 0.1321, 0.4198, 0.0755], ["H", "2i", 0.0893, 0.6876, 0.4589], ["H", "2i", 0.1655, 0.6853, 0.6962], ["H", "2i", 0.1567, 0.1937, 0.3752], ["H", "2i", 0.2233, 0.7068, 0.233], ["H", "2i", 0.4573, 0.2514, 0.2225], ["C", "2i", 0.2274, 0.1916, 0.756], ["C", "2i", 0.2519, 0.7105, 0.4969], ["C", "2i", 0.2951, 0.71, 0.628], ["C", "2i", 0.3222, 0.2228, 0.4105], ["C", "2i", 0.3684, 0.2246, 0.5421], ["C", "2i", 0.3863, 0.7339, 0.2727], ["C", "2i", 0.4201, 0.7414, 0.409], ["C", "2i", 0.4459, 0.2379, 0.8092], ["C", "2i", 0.4898, 0.2481, 0.953], ["C", "2i", 0.4918, 0.2561, 0.326], ["O", "2i", 0.007, 0.2975, 0.1055], ["O", "2i", 0.0585, 0.1542, 0.8161], ["O", "2i", 0.2, 0.1904, 0.6243], ["O", "2i", 0.3232, 0.6242, 0.0015], ["O", "2i", 0.3422, 0.1273, 0.02]], "relaxed_in": "r²SCAN+rVV10", "starting_structure": "a measured one from the Crystallography Open Database"}, "ground_state": {"method": "r²SCAN+rVV10", "program": "dft", "energy_above_hull_meV_per_atom": 192, "magnetic_order": "ferromagnetic", "kind_of_order_is_decided_in_this_method": false}, "notes_on_the_results": {"notes": ["Every transition is moved up by 1.60 eV, which makes the least direct gap 2.38 eV, as in HSE06. That is also its band gap.", "The transition across r²SCAN+rVV10's least direct gap, at the zone-boundary point k = (0.5, −0.5, 0), is weak: its Kane energy 2|p|²/m is 0.02 eV, as a mean over polarisations. The first transition at that point whose mean Kane energy is 1 eV or more lies 2.13 eV higher.", "Some polarisation reaches 1 per μm at 2.38 eV, but from 3.50 to 3.91 eV none does, and only at 4.62 eV do they all. The first polarisation lies at 41° from a and the last at 55° from b, 36° apart. In between, the strongest absorption falls back to 0.00 per μm, at 3.66 eV.", "Up to 9 eV, the mean ε₂, smoothed by 0.1 eV, has 6 peaks, of which the lowest in energy and the most prominent are 0.46 at 3.0 eV, 4.8 at 4.6 eV, 4.1 at 5.2 eV and 4.3 at 6.4 eV.", "The mean index rises by 0.0305 from 656 to 486 nm, for an Abbe number of 28.6, which doesn't count, since the crystal absorbs at or near those wavelengths.", "The mean indices, the absorption, its onsets and the efficiency are from n and k averaged over the three principal polarisations, whose permittivities are the eigenvalues of the complex tensor. The electronic permittivity is the mean of those eigenvalues in the static limit, and so needn't be the mean index squared.", "Sunlight (AM1.5G) offers 7.8 mA/cm² above the band gap of 2.38 eV, of which a film 500 nm thick on a mirror, with no reflection at its front, absorbs 4.1. With only the radiative loss of a perfect absorber with that gap, a film's efficiency would be 7.8%. That is as uncertain as the absorption near the edge.", "The shift exceeds the gap that it corrects, so the strength of the absorption near the edge is uncertain. Where that absorption is strong, the index is uncertain too, even at long wavelengths. In a magnet one shift for all transitions is crude, and those within an ion's own shell, which colour many such crystals, are missing.", "A weaker band lies below the main absorption, and the onset at 1 per μm may be either's.", "The remaining notes are on the crystal's structure and ground state.", "Its volume ends 6% smaller than in the measured structure from which it began. The calculation leaves out thermal and zero-point expansion.", "The magnetic order is undecided, since the lowest states are too close to rank with confidence.", "The gap depends on the order: in r²SCAN+rVV10 and on the same k-points, another state, with opposed spins and no net moment, has a gap that is 0.06 eV wider."]}, "run_times": {"this_property": ["HSE06 single point with band energies (45 atoms, 18 k-points, bands at 6 k-points, spin-polarised): 47 s on 16 vCPUs (AMD EPYC).", "r²SCAN+rVV10 single point with independent-particle optics (45 atoms, 120 k-points, 197 bands, k·p interpolation between the k-points, spin-polarised): 2.0 min on 16 vCPUs (AMD EPYC).", "r²SCAN+rVV10 single point with independent-particle optics (45 atoms, 120 k-points, 1 k-point for the optics, 59 empty bands, spin-polarised): 1.8 min on 16 vCPUs (AMD EPYC).", "Together these used 73 vCPU-minutes."]}}